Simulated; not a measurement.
{"formula": "SrRu2Sn2B", "space_group": "P4/mmm", "property": "relaxed structure and formation energy", "method": {"name": "r²SCAN", "program": "dft", "known_error": "On alloys and other crystals with few anions or none in our tests, it missed measured formation enthalpies by 0.05 eV per atom and volumes by 1.5% on average. Its competing phases and elements may have used any of our builds. Put on one zero, their energies agreed within 0.13 meV per atom in nine of ten, but about one magnetic run in fifty ended in another state."}, "notes": ["A learned potential took the relaxation's first steps, and DFT finished it. No distortion of lower symmetry was looked for, except any that an order of spins or orbitals brings, so the crystal may be unstable against one.", "The values with spin–orbit coupling rest on a further run, with no atom moved. All the others leave it out.", "The hull is built from a list of measured and predicted phases of these elements, in the same method. Most of those were relaxed by a learned potential and then loosely by DFT, which in a few left the potential's cell as it was.", "In our tests the cohesive energies of 22 transition metals missed by 0.4 eV per atom on average, and a compound carries its elements' errors in proportion.", "The states at the Fermi level are averaged over about 0.1 eV.", "Our list of phases has no other structure of this formula, so none was compared.", "r²SCAN puts grey tin, the reference for Sn, about 0.1 eV per atom too far below white tin, the metal (against the real difference in Mehl et al., arXiv:2010.07168). So a metal's formation energy can be about 0.1 eV too high for each Sn atom, as our fit to measured intermetallics also finds, with a wide scatter. That changes its energy above the hull only where elemental Sn is a competing phase."], "structure": {"cell": {"a": 4.276, "c": 6.271}, "sites": [["Sr", "1a", 0, 0, 0], ["Ru", "2e", 0, 0.5, 0.5], ["Sn", "2h", 0.5, 0.5, 0.2381], ["B", "1b", 0, 0, 0.5]], "relaxed_in": "r²SCAN", "before_relaxation": {"source": "a calculated one from the Alexandria database", "space_group": "P4/mmm", "cell": {"a": 4.298, "c": 6.33}, "sites": [["Sr", "1a", 0, 0, 0], ["Ru", "2e", 0, 0.5, 0.5], ["Sn", "2h", 0.5, 0.5, 0.237], ["B", "1b", 0, 0, 0.5]]}}, "values": {"formation_energy_eV_per_atom": -0.394, "energy_above_hull_meV_per_atom": 34, "cohesive_energy_eV_per_atom": 4.91, "band_gap_eV": 0.0, "states_at_fermi_level_per_eV_per_atom": 0.33, "unenhanced_sommerfeld_coefficient_mJ_per_K2_per_mol_of_atoms": 0.77, "density_g_per_cm3": 7.79, "volume_Å3_per_atom": 19.11, "magnetic_order": "none", "formation_energy_with_spin_orbit_eV_per_atom": -0.393, "band_gap_with_spin_orbit_eV": 0.0, "states_at_fermi_level_with_spin_orbit_per_eV_per_atom": 0.33, "dimensions_of_bonding": 3, "is_polar": false, "nearest_neighbours_Å": {"Ru–B": 2.14, "Ru–Sn": 2.7, "Sr–B": 3.14}, "neighbours": {"Sr": "2 B at 3.14 Å and 8 Sn at 3.37 Å", "Ru": "2 B at 2.14 Å (180° apart), 4 Sn at 2.70 Å and 4 Ru at 3.02 Å", "Sn": "4 Ru at 2.70 Å, 2 Sn at 2.99 and 3.28 Å and 4 Sr at 3.37 Å", "B": "4 Ru at 2.14 Å and 2 Sr at 3.14 Å [BRu₄Sr₂ octahedron, uneven bonds]"}, "shortest_distances_of_other_pairs_Å": {"Sr–Ru": 3.8}, "lowest_mixture_of_other_formulas": [{"formula": "SrRu4Sn6", "space_group": "I-42m", "share_of_atoms": 0.367, "formation_energy_eV_per_atom": -0.266, "structure_is_from": "OQMD"}, {"formula": "RuB", "space_group": "P-6m2", "share_of_atoms": 0.333, "formation_energy_eV_per_atom": -0.356, "structure_is_by_analogy": true}, {"formula": "SrSn", "space_group": "Cmcm", "share_of_atoms": 0.267, "formation_energy_eV_per_atom": -0.795, "structure_is_from": "the Materials Project"}, {"formula": "Ru", "share_of_atoms": 0.033}], "energy_above_that_mixture_meV_per_atom": 34}, "notes_on_the_results": {"notes": ["The formation energy is relative to fcc Sr (ferromagnetic in r²SCAN, unlike the real metal; the moments lower that metal by about 8 meV per Sr atom), hcp Ru, grey Sn and α-rhombohedral B.", "No lower state came from starting with parallel spins."]}, "run_times": {"relaxation_and_ground_state": ["The learned potential PET-MAD, first guess at the structure, which DFT may not use (6 atoms): 15 s on 4 vCPUs (AMD EPYC).", "r²SCAN single point, 5 runs (6 atoms): from 6 s (256 k-points, light settings) to 12 s (768 k-points) on 4 vCPUs (AMD EPYC), summing to 43 s.", "r²SCAN relaxation (6 atoms, 360 k-points, 6 steps): 15 s on 4 vCPUs (AMD EPYC).", "r²SCAN single point with band energies (6 atoms, 392 k-points, bands at 186 k-points): 13 s on 4 vCPUs (AMD EPYC).", "r²SCAN single point with density of states (6 atoms, 245 k-points, 1,960-point k-mesh for the density of states): 11 s on 4 vCPUs (AMD EPYC).", "r²SCAN+SOC single point with density of states (6 atoms, 245 k-points, 1,960-point k-mesh for the density of states): 18 s on 16 vCPUs (AMD EPYC).", "Together these used 11 vCPU-minutes."]}}